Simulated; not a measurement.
{"material": "amorphous Sn₅₄Ga₂₃In₁₄Zn₉ oxide", "nominal_atomic_percent": {"Ga": 8.44, "In": 5.14, "O": 63.3, "Sn": 19.82, "Zn": 3.3}, "how_its_cells_were_made": "The learned potential PET-MAD-S 1.6 cooled 6 melts of about 101 atoms (starting temperature 3300 to 3700 K) at 73 to 82 K/ps, with its pressure corrected to DFT's, to 45% of their starting temperature, and then to 300 K in a few ps. VASP, in r²SCAN+rVV10 without spin, then relaxed each glass's atoms and volume at 0 K. Springs kept the hot anions from pairing. So fast a quench leaves more disorder than a real glass has, and the composition may really crystallise or unmix.", "cell": "Number 1 of 6. One cell's values scatter about the glass's.", "atoms_in_the_cell": {"Ga": 9, "In": 5, "O": 64, "Sn": 20, "Zn": 3}, "structure": {"method": "A learned potential's quench, last relaxed in r²SCAN+rVV10 by our DFT code.", "cubic_cell_side_angstrom": 10.777, "positions_angstrom": {"Ga": [[6.45, 0.31, 5.99], [5.98, 3.47, 0.04], [7.32, 3.22, 4.98], [8.38, 0.73, 3.83], [10.67, 9.51, 2.75], [10.08, 6.34, 2.21], [1.81, 8.9, 8.79], [10.28, 9.12, 10.44], [9.3, 3.19, 2.65]], "In": [[8.37, 2.04, 8.42], [4.69, 8.21, 4.35], [7.88, 8.72, 1.77], [8.03, 8.44, 5.24], [5.12, 8.29, 7.54]], "O": [[4.62, 3.15, 9.5], [8.38, 10.65, 5.59], [7.05, 2.06, 6.65], [10.22, 4.33, 1.51], [7.65, 6.12, 9.65], [0.54, 3.12, 3.37], [3.93, 4.37, 6.8], [7.07, 7.53, 6.92], [10.7, 6.04, 10.28], [4.14, 7.01, 6.01], [9.4, 5.84, 7.46], [1.48, 8.86, 10.72], [1.41, 6.68, 6.77], [2.01, 2.57, 1.03], [2.19, 5.66, 4.3], [3.48, 9.5, 8.22], [1.98, 2.03, 6.5], [3.33, 1.31, 3.85], [3.9, 7.57, 0.38], [5.75, 8.78, 9.82], [7.8, 3.33, 0.15], [6.15, 9.47, 4.98], [7.74, 7.39, 3.51], [2.76, 5.0, 0.56], [3.2, 9.72, 5.47], [10.14, 1.65, 7.0], [7.64, 4.83, 5.85], [2.21, 7.01, 9.05], [8.45, 6.11, 1.35], [8.75, 1.51, 2.15], [3.63, 3.92, 3.15], [6.25, 10.06, 7.55], [10.12, 8.21, 1.54], [3.83, 9.24, 2.77], [5.56, 2.28, 1.44], [6.17, 7.58, 1.45], [1.16, 10.28, 7.62], [5.41, 3.49, 4.91], [1.89, 1.78, 9.27], [8.95, 9.83, 3.24], [1.23, 8.62, 3.73], [10.15, 6.12, 4.09], [3.53, 0.11, 0.31], [9.11, 2.45, 4.53], [1.76, 4.45, 8.67], [8.43, 9.0, 10.52], [7.03, 1.1, 9.78], [5.18, 6.24, 3.69], [6.78, 3.91, 8.38], [5.14, 6.34, 8.55], [1.14, 10.77, 2.26], [10.67, 8.4, 8.72], [10.6, 0.16, 10.61], [1.18, 6.28, 2.03], [8.93, 10.62, 8.28], [9.82, 3.42, 9.11], [6.42, 10.27, 1.45], [4.65, 1.22, 6.8], [10.09, 8.45, 5.82], [6.58, 1.35, 4.17], [0.27, 3.97, 6.19], [0.5, 0.26, 4.87], [5.72, 5.11, 0.84], [7.62, 4.09, 3.2]], "Sn": [[0.24, 6.45, 8.36], [2.92, 0.26, 6.96], [1.82, 4.3, 2.37], [10.15, 10.32, 6.69], [2.75, 3.42, 10.13], [0.88, 7.11, 4.95], [5.27, 3.01, 7.41], [1.63, 0.63, 0.37], [2.42, 10.37, 3.76], [4.89, 2.29, 3.28], [2.02, 6.9, 0.31], [4.04, 5.1, 4.88], [4.69, 9.4, 0.91], [9.07, 4.81, 10.58], [7.3, 9.98, 9.23], [0.69, 2.91, 7.94], [6.8, 5.85, 2.56], [0.38, 2.25, 5.14], [5.75, 6.75, 10.42], [7.36, 5.73, 7.68]], "Zn": [[3.22, 5.95, 7.69], [7.26, 1.23, 0.97], [9.55, 5.04, 5.64]]}}, "density": {"method": "The volume that VASP's r²SCAN+rVV10 gave after the learned potential's quench.", "known_error": "It was 4% from the measured density (root mean square) in 45 oxide glasses and dense films.", "g_per_cm3": 6.36}, "thermal_conductivity": {"method": "Calculated by the harmonic theory of Allen and Feldman, in r²SCAN+rVV10 without spin, by our plane-wave PAW DFT code. That relaxed the cell's atoms again at its volume, to 0.003 eV/Å, and found its force constants by perturbation theory, at 500 eV and Γ. They were interpolated to 4×4×4 wavevectors, with the long-ranged forces of the Born charges. A mode's diffusivity sums its couplings to the others by the heat flux, and we gave that sum's delta function a Gaussian's standard deviation of 1.1 meV, which is four spacings of the lower half of the modes. The modes have Bose–Einstein statistics, and the structure is frozen at every temperature. Anharmonicity, the long free paths of sound waves, any electrons' heat and a film's interfaces are left out.", "known_error": "It usually reads low, and it failed its check on films. For about 55 bulk oxide glasses at room temperature, it gave a median 0.8 of the measured value, and 0.65 to 1.1 for eight in ten. About a quarter of those were measured as diffusivities, which we multiplied by our own heat capacities. For 19 oxide and nitride films the median was 0.8 too, but that range was 0.5 to 1.6, and it predicted the changes between one laboratory's films no better than assuming none. In–Zn and In–Ga–Zn oxides read 0.45 to 0.75, and no oxide of Hf or Zr could be checked. Other temperatures are nearly unchecked, and the cold values can be much lower still, as Si₃N₄'s was at 100 K.", "at_300_k_w_per_m_k": 0.815, "along_x_y_and_z_at_300_k_w_per_m_k": [0.804, 0.809, 0.834], "by_temperature_w_per_m_k": {"100 K": 0.435, "150 K": 0.584, "200 K": 0.69, "250 K": 0.763, "300 K": 0.815, "400 K": 0.88, "500 K": 0.915, "600 K": 0.936}}, "dielectric_response": {"method": "Perturbation theory in r²SCAN+rVV10 by our DFT code, on a shifted 2×2×2 mesh, with the ions' part from the harmonic modes at Γ. One soft mode can dominate that part in a cell.", "known_error": "These weren't themselves checked against measurements. In 356 oxide cells both constants were a median 2% above those of a method in VASP, whose static constant erred by about 25% against measured oxides. That one was 1.6 to 1.8 times too high for five of nine films with much La or Zr, and only 0.4 to 0.6 of the four highest measured constants, those of Nb₂O₅, SrTa₂O₆, LaLuO₃ and a bismuth borate.", "electronic_dielectric_constant": 4.25, "static_dielectric_constant": 16.1, "mean_born_charges_e": {"Ga": 3.1, "In": 3.32, "O": -2.08, "Sn": 4.09, "Zn": 2.29}}, "run_times": ["r²SCAN+rVV10 relaxation, perturbation theory with a field and Allen–Feldman sums in our DFT code (101 atoms): 690 s on 16 vCPUs (AMD EPYC)."]}